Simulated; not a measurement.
{"formula": "K4Ac3PuTe8", "space_group": "R-3m", "property": "orbital make-up of the electronic states", "method": {"name": "r²SCAN+rVV10, with Löwdin's projections of the states", "program": "our DFT code", "known_error": "In our tests on 61 crystals, our DFT code and VASP agreed within 0.05 eV on a centre and 1 point on a share nine times in ten, but another choice of orbitals often changes a share by 10 to 60% of itself, and typically moves a centre by 0.1 eV, or by 0.3 for an early metal's d and 0.7 for a metal's p."}, "notes": ["Our DFT code projects the states on free atoms' orbitals, made orthogonal by Löwdin's method, and our own script averages over energy, so counts and shares are approximate.", "A shell's centre is the mean energy of the middle 80% of its filled states, over all its element's atoms, and its marks are the means around their 10% and 90% points. Its count includes its share of the bonds, so a formally empty shell has one too.", "Energies are from the valence-band top, and states are counted down to −12 eV, or −17 for K 3p, Ac 6d, Pu 6d, Te 5s and Te 5p. A shell may have gaps between its marks, so its centre is a mean and needn't be a level. Weight in a distant band can pull a mark far out, and the centre too.", "In reality the 5f states of Pu are much changed by spin–orbit coupling and by correlation, which are left out, so their figures are only a rough guide.", "The shares of the highest filled and the lowest empty state are means over any states that are degenerate with them. Those within 0.3 eV can differ, since a flatter band nearby can outweigh that state.", "The rest of the states lies in shells that aren't named, such as most elements' outer s, or in no orbital, as between the atoms. Most metals' empty p shells aren't projected on, so their neighbours' counts and shares take in part of that weight.", "The d shells of Ac and Pu are wide enough to take in part of the neighbours' states, so their weight in the filled states can be too high.", "The f shell of Ac is empty in the free atom, so its count is mixed in from other states, and its weight in the filled states depends much on the projection.", "These states are calculated without spin–orbit coupling, which would split Te 5p.", "The remaining notes are on the crystal's structure and ground state.", "A partly filled 5f shell has several states in r²SCAN, and a calculation can end in one that is up to 0.1 eV per atom above the lowest, with another gap and another ranking of the magnetic orders.", "With moments on an open 5f shell, the gap in r²SCAN+rVV10 was typically one to two thirds of HSE06's in our tests, both without spin–orbit coupling, which may narrow them.", "r²SCAN+rVV10 can choose the wrong magnetic order, or give one to a crystal that really has none."], "caution": "The crystal's structure or ground state is in some doubt; see the notes after the results.", "values": {"filled_shells": {"K 3p": {"electrons_per_atom": 6.0, "centre_eV": -13.64, "lower_mark_eV": -13.9, "upper_mark_eV": -13.5}, "Ac 6d": {"electrons_per_atom": 1.8, "centre_eV": null, "lower_mark_eV": null, "upper_mark_eV": -1.1}, "Ac 5f": {"electrons_per_atom": 0.4, "centre_eV": -2.14, "lower_mark_eV": -9.6, "upper_mark_eV": -0.6}, "Pu 6d": {"electrons_per_atom": 2.0, "centre_eV": null, "lower_mark_eV": null, "upper_mark_eV": -1.3}, "Pu 5f": {"electrons_per_atom": 5.3, "centre_eV": -0.63, "lower_mark_eV": -1.5, "upper_mark_eV": -0.1}, "Te 5s": {"electrons_per_atom": 1.7, "centre_eV": -9.88, "lower_mark_eV": -10.2, "upper_mark_eV": -9.7}, "Te 5p": {"electrons_per_atom": 4.7, "centre_eV": -1.49, "lower_mark_eV": -2.5, "upper_mark_eV": -0.7}}, "shares_within_0.3_eV_of_the_valence_band_top_percent": {"Pu 5f": 80, "Te 5p": 17, "Ac 6d": 1, "Ac 5f": 1, "the rest": 1}, "shares_within_0.3_eV_of_the_conduction_band_bottom_percent": {"Pu 5f": 87, "Te 5p": 8, "Ac 6d": 2, "Ac 5f": 1, "the rest": 1}, "shares_of_the_highest_filled_state_percent": {"Te 5p": 59, "Pu 5f": 34, "Ac 5f": 5, "the rest": 1}, "shares_of_the_lowest_empty_state_percent": {"Pu 5f": 91, "Te 5p": 4, "Ac 6d": 4, "the rest": 1}, "other_spins_edge_below_the_valence_band_top_eV": 0.39, "other_spins_edge_above_the_conduction_band_bottom_eV": 0.9, "top_and_bottom_have_opposite_spins": false}, "structure": {"cell": {"a": 9.529, "c": 24.261}, "sites": [["K", "3a", 0, 0, 0], ["K", "9e", 0.5, 0, 0], ["Ac", "9d", 0.5, 0, 0.5], ["Pu", "3b", 0, 0, 0.5], ["Te", "6c", 0, 0, 0.2434], ["Te", "18h", 0.1608, 0.8392, 0.5741]], "relaxed_in": "r²SCAN+rVV10", "starting_structure": "a calculated one from the Alexandria database"}, "ground_state": {"method": "r²SCAN+rVV10", "program": "our DFT code", "energy_above_hull_meV_per_atom": 6, "magnetic_order": "ferromagnetic", "kind_of_order_is_decided_in_this_method": false}, "notes_on_the_results": {"notes": ["Part of Ac 6d lies far down, among the s bands, which pull its lower mark down to −9.9 eV, and can pull its centre too, which comes out at −2.66 eV, so neither is given as a value.", "Part of Pu 6d lies far down, among the s bands, which pull its lower mark down to −9.9 eV, and can pull its centre too, which comes out at −3.01 eV, so neither is given as a value.", "The highest energy at which K 3p holds most of the states is −13.54 eV, and the next band begins 3.05 eV above that.", "The remaining notes are on the crystal's structure and ground state.", "The ground state's moments on plutonium are the spins alone, without the orbital moments that spin–orbit coupling brings. The real moments on plutonium, and their order, may be quite different, or they may vanish.", "The magnetic order is undecided, since the lowest states are too close to rank with confidence. The spins lie 9.5 Å or more apart and hardly couple, so they would be paramagnetic at all but the lowest temperatures."]}, "run_times": {"this_property": ["Our DFT code, r²SCAN+rVV10 single point with density of states (16 atoms, 4×4×4 k-mesh, 7×7×7 k-mesh for the density of states, spin-polarised): 3.1 min on 16 vCPUs (AMD EPYC)."]}}